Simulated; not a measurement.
{"material": "amorphous SiO₂/largely crystalline HfO₂ with an oxide layer of 50% Al and 50% Ho, at 10.9×10¹⁴ cations/cm²", "family": "thinner and thicker dipole layers between amorphous silica and largely crystalline hafnia", "design": {"dopant": "Al", "codopant": "Ho", "share": 50, "cations": 12}, "added_cations_1e14_per_cm2": {"Al": 5.44, "Ho": 5.44}, "method": "Learned potentials made this structure. NEP89 quenched the two films, and PET-MAD relaxed them, and then, with every mass set to 25 u, melted the middle of the stack at 5000 K, held it at 3200 K for 4.5 ps, cooled it to 1400 K in 9 ps and then to 100 K, and relaxed it. r²SCAN in our DFT code at 500 eV (PAW, Γ point, dipole correction) then relaxed it for up to 12 steps, towards 0.12 eV/Å. Atoms tagged 0 stayed where the potentials put them, and those tagged 2 moved as one body. The undoped stacks' and crystalline oxides' values were calculated beforehand in our DFT code, with the same PAW files. A threshold shift is the vacuum step of a blank, which is the same stack with a layer of HfO₂, less this stack's. The learned potential is poor for open 4f shells, so it melted Y in place of Ho, and only the DFT relaxation tells the two apart. There Ho is trivalent, with its 4f electrons held in the core, so their levels are left out of the gap. The blank's layer has as many cations as this one. What HSE06 adds to the blank is taken from a blank with eight. No cell was tested for whether bonds still join the silica to the hafnia.", "check_against_measurements": "At this dose the method failed its check. With La, Al and Y, mean shifts from the blank were 0.37 V off, where predicting no shift gives 0.29, though the three came out in the measured order. From the stack with no layer, which wasn't the check's zero, they were 0.20 V off. The measured values were interpolated or scaled from other doses, and the other elements and quantities are unchecked at this one. Measured with Al alone, in other stacks: +40 mV for each 10¹⁴/cm² (Suarez-Segovia et al., IEEE Electron Device Letters), and +0.12 V for 0.56 nm of its oxide (Zheng et al., IEEE Transactions on Electron Devices, 2022). No measured shift was compared for Ho.", "limits": "There is no silicon channel, gate metal or fixed charge, and the layer was put at the interface by hand. The potentials have no explicit long-range electrostatics. PET-MAD's energies favour large dipoles more than r²SCAN's do, so it probably exaggerates differences between layers. The slab's free faces can set its gap. The melt's height is fixed by an assumed volume for each oxide, which the added thickness mostly repeats.", "note": "This is one small glass. Its step scatters from glass to glass by 0.6 to 1.2 V, depending on the layer, so only the mean of many is a prediction. A state's shares are as our DFT code divides it among the atoms, and another division would give other shares.", "caution": "Some of these results are doubtful; see the notes after them.", "zero_of_the_shifts": "The blank only adds HfO₂ to HfO₂, which should shift nothing, yet its vacuum step lies 0.41 ± 0.05 V from that of the stack with no layer, for an unknown cause. So the zero of these shifts is unsure by about that much, and those from the blank were mostly more negative than the measured ones. This layer's mean shift is negative from the blank and positive from the stack with no layer, so the calculation doesn't show which way it moves a threshold.", "threshold_shift_of_all_cells_V": {"mean": -0.282, "standard_error": 0.087, "cells": 128, "mean_from_the_stack_with_no_layer": 0.128}, "r2SCAN": {"vacuum_step_hafnia_less_silica_eV": -1.178, "slab_gap_eV": 4.293, "highest_filled_state_shares": {"O": 0.95, "Si": 0.0, "Hf": 0.03, "Al": 0.01, "Ho": 0.01}, "lowest_empty_state_shares": {"O": 0.58, "Si": 0.01, "Hf": 0.23, "Al": 0.03, "Ho": 0.14}, "threshold_shift_V": -0.798, "largest_force_left_eV_per_angstrom": 0.099, "dopants": {"Al": {"effective_coordination_number": 4.07, "oxygen_bond_angstrom": 1.791, "share_of_its_oxygens_on_Si": 0.45, "share_of_its_oxygens_on_Hf": 0.3}, "Ho": {"effective_coordination_number": 4.83, "oxygen_bond_angstrom": 2.221, "share_of_its_oxygens_on_Si": 0.32, "share_of_its_oxygens_on_Hf": 0.54}}, "Si_O_Si_bridges": 42, "oxygens_on_one_Si": 12, "O_O_bonds": 0}, "structure_from_the_learned_potentials": {"cell_angstrom": [10.5, 10.5, 30.0], "elements": "O O Si O Si O O O O O Si Si O O O O O O O Si O O Si O O O O O Si O O O O Si O Si O Si O O Si O O O Si O O O Si O Si Si Si Si Si O O O O O O O O O Si Si Si Si O Si O Si Hf O O O Hf Hf O O O O O O Hf Hf O O O O O O O O O O O O O O O Hf Hf O O Hf Hf O O Hf Hf O O O Hf O O Hf Hf Hf O Hf O O O O O Hf O O Hf Hf O Hf O O O O Hf Hf O O Hf Hf O O Al O Ho O Ho Ho Al O Al O O O Al Ho Ho Al O O O O Al O O Ho O O O O", "tags": "000100110111100000111011001101010000010101100100101111111100111110000000112212212121222121111221222222112111122221221122112121122211211112121112111111111111111111111111111111", "positions_angstrom": [[3.497, 2.172, 6.257], [4.709, 10.22, 8.584], [0.591, 2.062, 8.619], [7.447, 2.601, 9.362], [2.102, 1.363, 6.267], [1.678, 7.81, 5.159], [0.864, 2.004, 10.176], [4.234, 1.591, 13.504], [9.574, 1.588, 8.275], [8.619, 0.579, 10.544], [6.696, 3.973, 9.73], [10.482, 5.511, 11.695], [5.361, 3.669, 10.734], [1.025, 2.388, 5.602], [9.637, 4.157, 6.35], [4.038, 8.484, 5.811], [7.383, 0.137, 8.226], [5.687, 0.768, 6.417], [4.401, 8.473, 10.852], [4.032, 4.581, 11.175], [10.438, 5.954, 10.123], [10.448, 8.305, 8.892], [4.854, 0.984, 9.685], [0.077, 3.875, 11.75], [1.365, 6.654, 7.54], [8.922, 6.267, 7.97], [8.253, 7.393, 10.182], [2.268, 7.712, 9.812], [2.509, 8.99, 5.917], [6.566, 6.878, 12.149], [2.26, 10.498, 5.392], [3.677, 1.282, 10.752], [4.19, 7.248, 8.188], [8.236, 1.189, 9.094], [9.948, 6.637, 5.624], [6.011, 10.142, 7.558], [7.526, 5.428, 5.93], [3.847, 7.387, 9.786], [5.747, 3.474, 6.332], [5.146, 9.18, 13.252], [4.978, 2.168, 6.871], [3.143, 7.525, 13.097], [1.143, 6.078, 12.585], [4.911, 2.234, 8.514], [9.001, 5.64, 6.479], [2.61, 3.923, 10.831], [5.216, 6.1, 6.292], [1.629, 1.094, 7.816], [1.361, 2.998, 11.333], [0.963, 3.523, 7.979], [3.86, 8.782, 12.392], [9.531, 7.002, 9.262], [7.477, 0.476, 11.7], [3.196, 1.083, 12.329], [7.816, 6.354, 11.36], [4.204, 5.933, 10.363], [4.239, 4.734, 12.798], [1.899, 2.039, 12.512], [6.573, 4.87, 8.385], [2.074, 9.091, 7.47], [7.62, 1.738, 12.794], [6.093, 0.681, 10.783], [8.29, 3.532, 14.548], [2.811, 10.025, 12.424], [9.02, 4.623, 15.625], [6.244, 4.941, 6.778], [4.938, 7.596, 6.82], [1.471, 7.997, 8.465], [6.199, 8.6, 7.092], [1.042, 6.544, 5.941], [1.518, 5.007, 5.657], [0.704, 3.779, 6.376], [0.44, 1.729, 19.315], [6.771, 2.179, 18.158], [6.324, 6.56, 23.026], [9.824, 4.037, 22.836], [5.997, 3.74, 17.156], [8.074, 5.445, 23.318], [8.07, 9.324, 24.772], [7.969, 10.012, 21.213], [6.324, 4.036, 22.834], [9.486, 7.577, 19.935], [2.824, 6.56, 23.027], [1.243, 8.705, 19.506], [4.573, 5.446, 23.318], [1.072, 0.198, 23.304], [8.077, 6.885, 24.838], [4.563, 0.025, 21.166], [9.823, 1.317, 23.018], [3.175, 0.088, 18.867], [7.347, 8.23, 14.825], [8.104, 5.094, 21.137], [4.706, 5.318, 21.161], [4.571, 9.325, 24.776], [4.574, 6.885, 24.841], [9.883, 3.318, 19.593], [6.321, 9.288, 22.822], [4.572, 4.071, 24.787], [9.824, 6.563, 23.016], [4.571, 1.63, 24.832], [9.824, 9.291, 22.82], [6.324, 8.035, 24.408], [6.294, 4.154, 20.729], [4.218, 3.061, 17.87], [2.824, 9.286, 22.822], [6.147, 9.187, 20.664], [2.917, 4.201, 20.63], [0.462, 1.344, 17.29], [7.68, 4.916, 16.566], [1.072, 5.446, 23.317], [9.824, 8.033, 24.403], [1.074, 4.072, 24.789], [1.073, 1.629, 24.834], [2.472, 2.846, 15.751], [2.824, 8.034, 24.409], [2.823, 1.312, 23.016], [4.908, 2.74, 20.438], [4.802, 1.394, 18.857], [9.824, 2.779, 24.416], [6.323, 2.778, 24.414], [4.051, 8.086, 20.247], [0.427, 10.154, 15.851], [8.072, 4.071, 24.79], [1.149, 5.201, 21.14], [2.822, 4.036, 22.833], [9.473, 0.315, 19.314], [5.013, 7.929, 17.523], [4.572, 0.196, 23.302], [1.069, 6.884, 24.838], [6.323, 1.313, 23.02], [9.904, 5.244, 20.147], [2.807, 9.57, 20.581], [8.073, 1.629, 24.836], [9.811, 9.39, 20.704], [0.987, 0.188, 21.114], [10.142, 9.085, 14.353], [0.11, 5.828, 18.337], [1.072, 9.324, 24.774], [0.135, 7.784, 18.148], [8.073, 0.199, 23.303], [10.296, 3.835, 16.241], [3.091, 5.467, 19.089], [4.883, 6.599, 19.077], [2.823, 2.778, 24.412], [9.464, 9.166, 17.187], [4.869, 5.459, 16.959], [3.765, 6.106, 13.931], [10.447, 1.503, 14.659], [5.941, 3.213, 13.38], [2.149, 2.63, 19.788], [6.508, 6.854, 16.306], [3.492, 9.429, 17.0], [0.778, 2.467, 15.876], [7.782, 9.704, 12.634], [8.41, 9.475, 14.278], [2.566, 5.875, 15.178], [6.518, 7.46, 19.889], [8.203, 0.455, 15.306], [6.218, 7.857, 13.52], [2.834, 4.673, 16.998], [0.809, 7.061, 14.414], [3.8, 1.656, 15.418], [9.082, 6.075, 12.34], [5.321, 3.005, 15.354], [4.661, 0.706, 16.692], [7.564, 4.851, 10.762], [8.745, 1.842, 14.287], [5.364, 6.594, 14.496], [2.355, 0.177, 15.498], [7.908, 0.322, 17.709], [1.402, 8.386, 16.564], [9.553, 6.063, 15.17], [6.255, 4.954, 18.946], [6.197, 10.286, 18.973]]}, "structure_after_r2SCAN": {"cell_angstrom": [10.5, 10.5, 30.0], "elements": "O O Si O Si O O O O O Si Si O O O O O O O Si O O Si O O O O O Si O O O O Si O Si O Si O O Si O O O Si O O O Si O Si Si Si Si Si O O O O O O O O O Si Si Si Si O Si O Si Hf O O O Hf Hf O O O O O O Hf Hf O O O O O O O O O O O O O O O Hf Hf O O Hf Hf O O Hf Hf O O O Hf O O Hf Hf Hf O Hf O O O O O Hf O O Hf Hf O Hf O O O O Hf Hf O O Hf Hf O O Al O Ho O Ho Ho Al O Al O O O Al Ho Ho Al O O O O Al O O Ho O O O O", "tags": "000100110111100000111011001101010000010101100100101111111100111110000000112212212121222121111221222222112111122221221122112121122211211112121112111111111111111111111111111111", "positions_angstrom": [[3.497, 2.172, 6.257], [4.709, 10.22, 8.584], [0.591, 2.062, 8.619], [7.462, 2.606, 9.389], [2.102, 1.363, 6.267], [1.678, 7.81, 5.159], [0.858, 2.026, 10.175], [4.322, 1.661, 13.333], [9.574, 1.588, 8.275], [8.61, 0.522, 10.517], [6.7, 3.98, 9.732], [10.516, 5.523, 11.633], [5.355, 3.666, 10.705], [1.025, 2.388, 5.602], [9.637, 4.157, 6.35], [4.038, 8.484, 5.811], [7.383, 0.137, 8.226], [5.687, 0.768, 6.417], [4.434, 8.487, 10.831], [4.044, 4.608, 11.16], [10.432, 5.908, 10.05], [10.448, 8.305, 8.892], [4.842, 0.985, 9.661], [0.104, 3.892, 11.769], [1.365, 6.654, 7.54], [8.922, 6.267, 7.97], [8.262, 7.398, 10.158], [2.277, 7.729, 9.809], [2.509, 8.99, 5.917], [6.613, 6.942, 12.135], [2.26, 10.498, 5.392], [3.643, 1.297, 10.674], [4.19, 7.248, 8.188], [8.236, 1.189, 9.094], [9.948, 6.637, 5.624], [6.011, 10.142, 7.558], [7.526, 5.428, 5.93], [3.854, 7.402, 9.781], [5.747, 3.474, 6.332], [5.148, 9.283, 13.221], [4.978, 2.168, 6.871], [3.173, 7.586, 13.081], [1.23, 6.135, 12.406], [4.911, 2.234, 8.514], [9.001, 5.64, 6.479], [2.627, 3.938, 10.823], [5.216, 6.1, 6.292], [1.629, 1.094, 7.816], [1.379, 3.015, 11.328], [0.963, 3.523, 7.979], [3.882, 8.834, 12.358], [9.537, 7.001, 9.248], [7.448, 0.431, 11.649], [3.217, 1.11, 12.259], [7.839, 6.374, 11.349], [4.224, 5.947, 10.337], [4.319, 4.792, 12.76], [1.924, 2.054, 12.492], [6.573, 4.87, 8.385], [2.074, 9.091, 7.47], [7.641, 1.707, 12.69], [6.068, 0.666, 10.755], [8.344, 3.613, 14.271], [2.817, 10.056, 12.351], [9.087, 4.677, 15.378], [6.244, 4.941, 6.778], [4.938, 7.596, 6.82], [1.471, 7.997, 8.465], [6.199, 8.6, 7.092], [1.042, 6.544, 5.941], [1.518, 5.007, 5.657], [0.704, 3.779, 6.376], [0.618, 1.742, 19.036], [6.918, 2.267, 17.979], [6.518, 6.572, 22.676], [10.018, 4.049, 22.487], [6.089, 3.792, 16.926], [8.268, 5.457, 22.969], [8.264, 9.336, 24.422], [8.157, 10.002, 20.872], [6.518, 4.048, 22.485], [9.687, 7.562, 19.578], [3.018, 6.572, 22.678], [1.435, 8.68, 19.209], [4.767, 5.458, 22.968], [1.266, 0.209, 22.954], [8.271, 6.897, 24.489], [4.745, 0.093, 20.78], [10.017, 1.329, 22.668], [3.349, 0.029, 18.527], [7.448, 8.32, 14.788], [8.3, 5.111, 20.791], [4.94, 5.326, 20.838], [4.765, 9.337, 24.426], [4.768, 6.896, 24.492], [10.071, 3.338, 19.264], [6.515, 9.3, 22.473], [4.766, 4.083, 24.438], [10.018, 6.574, 22.667], [4.765, 1.641, 24.483], [10.018, 9.303, 22.471], [6.518, 8.047, 24.059], [6.517, 4.111, 20.389], [4.335, 3.092, 17.648], [3.018, 9.298, 22.472], [6.324, 9.194, 20.316], [3.157, 4.152, 20.333], [0.606, 1.368, 17.021], [7.746, 5.005, 16.286], [1.266, 5.457, 22.967], [10.018, 8.045, 24.054], [1.268, 4.083, 24.439], [1.267, 1.641, 24.485], [2.54, 2.941, 15.555], [3.018, 8.046, 24.06], [3.017, 1.324, 22.667], [5.008, 2.788, 20.174], [4.935, 1.388, 18.6], [10.018, 2.79, 24.067], [6.517, 2.79, 24.065], [4.3, 8.083, 20.108], [0.601, 10.221, 15.599], [8.266, 4.083, 24.441], [1.341, 5.19, 20.819], [3.016, 4.048, 22.484], [9.643, 0.353, 19.042], [5.029, 7.962, 17.32], [4.766, 0.208, 22.953], [1.263, 6.896, 24.489], [6.517, 1.324, 22.671], [10.128, 5.26, 19.812], [2.998, 9.554, 20.26], [8.267, 1.641, 24.487], [9.999, 9.38, 20.369], [1.182, 0.19, 20.779], [10.248, 9.144, 14.128], [0.427, 5.826, 18.009], [1.266, 9.336, 24.425], [0.339, 7.787, 17.822], [8.267, 0.211, 22.954], [10.241, 3.772, 16.052], [3.239, 5.493, 18.869], [5.014, 6.609, 18.861], [3.017, 2.79, 24.063], [9.66, 9.23, 16.93], [4.95, 5.495, 16.741], [3.889, 6.176, 13.886], [10.526, 1.557, 14.42], [6.038, 3.255, 13.195], [2.336, 2.612, 19.478], [6.589, 6.932, 16.2], [3.68, 9.49, 16.624], [0.853, 2.532, 15.632], [7.717, 9.634, 12.58], [8.526, 9.516, 14.186], [2.627, 5.912, 15.055], [6.746, 7.531, 19.436], [8.306, 0.53, 15.143], [6.331, 8.037, 13.438], [2.92, 4.718, 16.832], [0.959, 7.129, 14.225], [3.888, 1.763, 15.218], [9.132, 6.1, 12.286], [5.387, 3.087, 15.134], [4.813, 0.796, 16.44], [7.539, 4.858, 10.79], [8.821, 1.912, 14.11], [5.438, 6.78, 14.418], [2.508, 0.312, 15.219], [8.096, 0.431, 17.48], [1.599, 8.476, 16.259], [9.75, 6.083, 14.986], [6.401, 5.003, 18.664], [6.383, 10.311, 18.635]]}, "notes_on_the_results": {"known_limit": "Where our DFT code holds a lanthanide's 4f shell in the core, it uses pslibrary's PAW files with an added f projector. That projector was set by agreement with VASP, so a repeat in VASP isn't wholly independent. "}, "run_times": ["melt and quench of 2 cells with the learned potential PET-MAD, 64 runs (174 atoms): 2,247 to 5,195 s each on 4 vCPUs (AMD EPYC, Intel Xeon).", "r²SCAN relaxation in our DFT code, 128 runs (174 atoms): 154 to 872 s each on 16 vCPUs (AMD EPYC, Intel Xeon).", "HSE06 single point in our DFT code, 4 runs (174 atoms): 819 to 1,365 s each on 16 vCPUs (AMD EPYC, Intel Xeon)."]}